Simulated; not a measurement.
{"formula": "Pd2ZnAl4", "space_group": "P4/mmm", "property": "plasma frequency and Fermi velocity", "method": {"name": "r²SCAN", "program": "The DFT code and BoltzTraP2 26.3.1", "known_error": "In our tests on 28 metals, its plasma frequencies missed the measured ones by 13% in the median and were mostly too high, most of all in the magnets Fe and FeSn, at 1.7 and 2.6 times the measured."}, "notes": ["BoltzTraP2 interpolated the bands from 180 irreducible k-points. The sums over the Fermi surface are at 300 K, without spin–orbit coupling. The plasma frequency is Drude's, unscreened. All electrons are taken to have one mean free path λ, which isn't calculated. Correlations that make electrons heavier are left out."], "values": {"plasma_frequency_eV": 6.74, "rms_fermi_velocity_1e5_m_per_s": 10.7, "resistivity_times_mean_free_path_1e-16_ohm_m2": 12.4, "lowest_plasma_frequency_eV": 6.3, "highest_plasma_frequency_eV": 6.95, "resistivity_times_mean_free_path_along_best_axis_1e-16_ohm_m2": 11.6, "resistivity_times_mean_free_path_along_worst_axis_1e-16_ohm_m2": 14.3}, "structure": {"cell": {"a": 4.119, "c": 6.406}, "sites": [["Pd", "1a", 0, 0, 0], ["Pd", "1d", 0.5, 0.5, 0.5], ["Zn", "1b", 0, 0, 0.5], ["Al", "4i", 0, 0.5, 0.2303]], "relaxed_in": "r²SCAN", "starting_structure": "a calculated one from the Alexandria database"}, "ground_state": {"method": "r²SCAN", "program": "dft", "energy_above_hull_meV_per_atom": 60, "magnetic_order": "none"}, "notes_on_the_results": {"notes": ["The plasma frequency is 6.95 eV in the ab plane and 6.30 along c, with a root mean square of 6.74. On their own k-mesh, these sums have 0.24 states per eV and atom at the Fermi level.", "The resistivity times λ is 11.6 × 10⁻¹⁶ Ω m² in the ab plane and 14.3 along c, with a harmonic mean of 12.4."]}, "run_times": {"this_property": ["r²SCAN single point with band energies, 2 runs (7 atoms, 384 k-points): 10 s (bands at 75 k-points) and 10 s (bands at 180 k-points) on 4 vCPUs (AMD EPYC).", "r²SCAN single point with band energies (7 atoms, 384 k-points, bands at 320 k-points): 6 s on 16 vCPUs (AMD EPYC).", "BoltzTraP2, band interpolation and Boltzmann transport, 2 runs (7 atoms, 5 bands): 8 s (75 irreducible k-points) and 10 s (180 irreducible k-points) on 4 vCPUs (Intel Xeon).", "Together these used 4.1 vCPU-minutes."]}}